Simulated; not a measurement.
{"formula": "SrCaBr4", "space_group": "P2/m", "property": "refractive index and optical absorption", "method": {"name": "r²SCAN+rVV10 by independent particles, moved to HSE06's gap, without excitons, local fields, phonons or spin–orbit coupling", "program": "dft", "known_error": "In our tests on 54 crystals with direct gaps over 1.2 eV, it missed the refractive index measured below the gap by 3% on average, while Abbe numbers were about a quarter too high, and absorption near the edge was often only half the measured."}, "notes": ["Local fields would lower the index and the absorption most for light polarised perpendicular to its layers. In our tests on four layered semiconductors, that index less the one within the layers was 0.2 to 0.6 too high, so a large birefringence may be half the real one, and a small one many times too small or of the wrong sign.", "The onsets rest on HSE06's gap, which is too narrow in such halides, and leave out excitons, which lower a real edge and so take back part of that error. In our tests on five, that gap lay from 1.5 eV under the measured edge of absorption to 0.3 above it.", "The remaining notes are on the crystal's structure and ground state.", "The gap of a halide in r²SCAN+rVV10 is typically 25 to 35% too narrow, by our tests."], "caution": "Some of these results are doubtful; see the notes after them.", "values": {"refractive_index_at_long_wavelengths": 1.75, "electronic_permittivity": 3.07, "refractive_index_at_589_nm": 1.78, "refractive_index_at_589_nm_by_polarisation": {"perpendicular to the bc plane": 1.76, "along b": 1.79, "along c": 1.79}, "birefringence_at_long_wavelengths": 0.031, "birefringence_at_589_nm": 0.033, "abbe_number": 35, "onset_of_direct_absorption_at_1_per_μm_eV": 5.87, "onset_above_band_gap_eV": 0.32, "onset_of_direct_absorption_at_10_per_μm_eV": 6.32, "direct_absorption_at_589_nm_per_μm": 0, "efficiency_of_an_ideal_solar_cell_0.5_μm_thick_by_direct_absorption_percent": 0.0}, "structure": {"cell": {"a": 6.597, "b": 4.405, "c": 7.657, "beta": 112.59}, "sites": [["Sr", "1a", 0, 0, 0], ["Ca", "1f", 0, 0.5, 0.5], ["Br", "2m", 0.2518, 0, 0.7374], ["Br", "2n", 0.2533, 0.5, 0.265]], "relaxed_in": "r²SCAN+rVV10", "starting_structure": "a calculated one from the Alexandria database"}, "ground_state": {"method": "r²SCAN+rVV10", "program": "dft", "energy_above_hull_meV_per_atom": 35, "magnetic_order": "none"}, "notes_on_the_results": {"notes": ["Every transition is moved up by 0.66 eV, which makes the least direct gap 5.56 eV, as in HSE06. That is also its band gap.", "The transition across r²SCAN+rVV10's least direct gap, at Γ, is weak: its Kane energy 2|p|²/m is 0.88 eV, as a mean over polarisations. The first transition at that point whose mean Kane energy is 1 eV or more lies 0.24 eV higher.", "Direct absorption that is under 1 per μm, but can still matter in a thick piece, begins at the least direct gap of 5.56 eV.", "Some polarisation reaches 1 per μm at 5.65 eV, and at 6.06 eV all of them do, a spread of 0.41 eV. The first polarisation lies nearly perpendicular to the bc plane and the last along c, 87° apart.", "Up to 13 eV, the mean ε₂, smoothed by 0.1 eV, has peaks of 5.0 at 7.1 eV, 5.0 at 8.5 eV and 2.6 at 11.7 eV.", "Spin–orbit coupling, which is left out, narrows the band gap by 0.08 eV, and may move the onsets by as much."]}, "run_times": {"this_property": ["HSE06 single point with band energies (6 atoms, 45 k-points, bands at 6 k-points): 17 s on 16 vCPUs (Intel Xeon).", "r²SCAN+rVV10 single point with independent-particle optics (6 atoms, 96 k-points, 48-point k-mesh for the optics, 70 bands, k·p interpolation between the k-points): 35 s on 4 vCPUs (Intel Xeon).", "r²SCAN+rVV10 single point with independent-particle optics (6 atoms, 96 k-points, 1 k-point for the optics, 30 empty bands): 27 s on 4 vCPUs (Intel Xeon).", "Together these used 8.7 vCPU-minutes."]}}